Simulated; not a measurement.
{"formula": "CsAgBrF", "space_group": "P6_3mc", "property": "Bader charges", "method": {"name": "r²SCAN+rVV10, with Bader's analysis of the density", "program": "our DFT code", "known_error": "In our tests on over 100 crystals, our DFT code's and VASP's mean charges of an element differed by 0.01 e in the median, and by about 0.3 e at most, in perchlorates, where our DFT code's match a calculation with all the electrons."}, "notes": ["A Bader charge is not an oxidation state: in a salt it's usually smaller, and in an alloy it also counts how the atoms share the space.", "Our own script averages the atoms' charges, and gives any maximum of the density on a bond between two like atoms of a non-metal or metalloid to those atoms.", "The remaining notes are on the crystal's structure and ground state.", "r²SCAN+rVV10 puts Cu's and Ag's filled d levels too high, so such a compound's gap is typically 1 to 2 eV too narrow, and can close."], "values": {"mean_charges_e": {"Cs": 0.87, "Ag": 0.53, "Br": -0.58, "F": -0.83}, "mean_basin_volumes_Å3": {"Cs": 36.7, "Ag": 24.8, "Br": 35.5, "F": 17.5}}, "structure": {"cell": {"a": 4.55, "c": 13.113}, "sites": [["Cs", "2b", "1/3", "2/3", 0], ["Ag", "2a", 0, 0, 0.2416], ["Br", "2b", "1/3", "2/3", 0.2952], ["F", "2a", 0, 0, 0.0704]], "relaxed_in": "r²SCAN+rVV10", "starting_structure": "a calculated one from the Alexandria database"}, "ground_state": {"method": "r²SCAN+rVV10", "program": "our DFT code", "energy_above_hull_meV_per_atom": 44, "magnetic_order": "none"}, "notes_on_the_results": {"notes": ["The basins leave out 3% of the cell, where the density is under 0.001 electrons per bohr³."]}, "run_times": {"this_property": ["Our DFT code, r²SCAN+rVV10 single point with Bader charges (8 atoms, 192 k-points): 11 s on 4 vCPUs (AMD EPYC)."]}}